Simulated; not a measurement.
{"formula": "TiNi3", "space_group": "P6_3/mmc", "property": "the elastic constants, and the bulk, shear and Young's moduli", "method": {"name": "small strains, starting from the crystal as relaxed in MS2", "program": "VASP 6.6.1", "run_in": "MS2", "as_run": ["VASP strained the relaxed crystal, in MS2."], "in_general": "The cell is strained slightly along each independent direction, its atoms are relaxed, and the elastic constants are read from the stresses, in the ground state's own method and magnetic order. The moduli are Hill's means for a dense polycrystal at 0 K. They say how a perfect crystal gives at first, and nothing of when it yields or breaks. Our DFT code, VASP or ABINIT gives the forces and stresses, and our own scripts fit the constants to them. Outside our DFT code they also relax the atoms, and they correct VASP's stress for its cutoff."}, "notes": ["VASP strained the relaxed crystal, in MS2."], "structure": {"cell": {"a": 5.043, "c": 8.219}, "sites": [["Ti", "2a", 0, 0, 0], ["Ti", "2c", "1/3", "2/3", 0.25], ["Ni", "6g", 0.5, 0, 0], ["Ni", "6h", 0.8276, 0.6552, 0.25]], "relaxed_in": "MS2", "starting_structure": "a measured one from the Crystallography Open Database"}, "values": {"bulk_modulus_in_GPa": 219, "shear_modulus_in_GPa": 113, "Young's_modulus_in_GPa": 290}, "notes_on_the_results": {"notes": ["Elastic constants in GPa (atoms relaxed under strains of about 2%, x along a and y in the plane of a and b): C₁₁ = 382, C₁₂ = 148, C₁₃ = 125, C₃₃ = 413, C₄₄ = 97.8.", "A polycrystal, by Hill's mean: bulk modulus 219 GPa, shear modulus 113 GPa, Young's modulus 290 GPa, Poisson's ratio 0.28."]}, "run_times": {"this_calculation": ["The learned potential PET-OMat, finite-difference Hessian to precondition DFT's relaxation, 4 runs (16 atoms): 13 to 16 s each on 4 vCPUs (AMD EPYC), summing to 60 s.", "VASP, MS2 relaxation in a fixed cell for the elastic constants, 4 runs (16 atoms, 1,008 k-points): from 34 min (2 steps) to 4.6 h (7 steps) on 32 vCPUs (AMD EPYC), summing to 9.5 h.", "Together these used 303 vCPU-hours."]}}